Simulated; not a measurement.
{"formula": "LaZnGe", "space_group": "I4_1md", "property": "plasma frequency and Fermi velocity", "method": {"name": "r²SCAN", "program": "The DFT code and BoltzTraP2 26.3.1", "known_error": "In our tests on 28 metals, its plasma frequencies missed the measured ones by 13% in the median and were mostly too high, most of all in the magnets Fe and FeSn, at 1.7 and 2.6 times the measured."}, "notes": ["BoltzTraP2 interpolated the bands from 826 irreducible k-points. The sums over the Fermi surface are at 300 K, without spin–orbit coupling, averaged over magnetic domains. The plasma frequency is Drude's, unscreened. All electrons are taken to have one mean free path λ, which isn't calculated. Correlations that make electrons heavier are left out.", "These are the figures of the magnetic order that is given, and can change much with that order."], "caution": "The crystal's structure or ground state is in some doubt; see the notes after the results.", "structure": {"cell": {"a": 4.321, "c": 14.852}, "sites": [["La", "4a", 0, 0, 0], ["Zn", "4a", 0, 0, 0.4172], ["Ge", "4a", 0, 0, 0.5833]], "relaxed_in": "r²SCAN", "starting_structure": "a calculated one from the Alexandria database"}, "values": {"plasma_frequency_eV": 1.89, "rms_fermi_velocity_1e5_m_per_s": 2.88, "resistivity_times_mean_free_path_1e-16_ohm_m2": 43.1, "lowest_plasma_frequency_eV": 1.85, "highest_plasma_frequency_eV": 1.92, "resistivity_times_mean_free_path_along_best_axis_1e-16_ohm_m2": 40.6, "resistivity_times_mean_free_path_along_worst_axis_1e-16_ohm_m2": 44.4}, "ground_state": {"method": "r²SCAN", "program": "dft", "energy_above_hull_meV_per_atom": 16, "magnetic_order": "antiferromagnetic"}, "notes_on_the_results": {"notes": ["The plasma frequency is 1.92 eV in the ab plane and 1.85 along c, with a root mean square of 1.89. On their own k-mesh, these sums have 0.38 states per eV and atom at the Fermi level.", "The resistivity times λ is 44.4 × 10⁻¹⁶ Ω m² in the ab plane and 40.6 along c, with a harmonic mean of 43.1.", "The remaining notes are on the crystal's structure and ground state.", "The crystal lies 16 meV per atom above another structure of this formula, one built by analogy with a form of PrZnGe, in space group P6_3/mmc.", "Each spin is spread over several atoms or lies between them. The spin density's absolute value adds up to 0.26 μB per formula unit, and the moments within atomic spheres, without their signs, to 0.05. The state that counts as parallel spins has a net moment of 0.10 μB per formula unit. DFT often gives a metal weak moments that the real one lacks, so this one's may not be real.", "Another opposed order of its spins, which wasn't relaxed, may lie as low, and would have somewhat different moments and bands."]}, "run_times": {"this_property": ["r²SCAN single point with band energies, 8 runs (24 atoms, 200 k-points, spin-polarised): from 7.3 min (bands at 44 k-points) to 34 min (bands at 413 k-points) on 16 vCPUs (Intel Xeon), summing to 2.4 h.", "BoltzTraP2, band interpolation and Boltzmann transport, 4 runs (24 atoms): from 4 s (18 bands, 295 irreducible k-points) to 13 s (18 bands, 826 irreducible k-points) on 16 vCPUs (AMD EPYC), summing to 28 s.", "Together these used 38 vCPU-hours."]}}